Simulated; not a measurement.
{"material": "amorphous Ge₂₅Se₅₀Te₂₅", "nominal_atomic_percent": {"Ge": 25.0, "Se": 50.0, "Te": 25.0}, "how_its_cells_were_made": "A learned potential (a NEP) cooled 6 melts of about 100 atoms (starting temperature 1200 K) at 0.7 K/ps, under 0.3 GPa, and another, PET-MAD, annealed them. VASP, in r²SCAN+rVV10 without spin, then relaxed each glass's atoms and volume at 0 K. The melts were cooled under a load, which was chosen to bring six trial glasses near their measured densities. So fast a quench leaves more disorder than a real glass has, and the composition may really crystallise or unmix.", "cell": "Number 4 of 6. One cell's values scatter about the glass's.", "atoms_in_the_cell": {"Ge": 25, "Se": 50, "Te": 25}, "structure": {"method": "A learned potential's quench, last relaxed in r²SCAN+rVV10 by our DFT code.", "cubic_cell_side_angstrom": 14.738, "positions_angstrom": {"Ge": [[13.02, 5.66, 2.54], [1.62, 5.26, 7.01], [1.28, 14.52, 9.11], [11.23, 8.79, 3.72], [12.28, 14.63, 8.45], [13.2, 4.92, 8.62], [11.44, 12.09, 5.56], [0.35, 11.69, 6.27], [10.3, 13.76, 14.39], [0.42, 1.95, 8.24], [4.32, 1.33, 10.51], [12.87, 1.06, 1.15], [10.23, 3.09, 9.7], [0.03, 3.11, 3.91], [1.19, 9.65, 12.05], [10.66, 6.5, 10.45], [4.89, 3.95, 12.24], [4.23, 7.69, 6.38], [13.2, 12.38, 14.39], [14.58, 11.16, 9.77], [6.38, 5.02, 5.11], [7.61, 2.95, 7.11], [7.1, 14.4, 8.24], [6.98, 8.52, 2.1], [9.07, 11.47, 2.62]], "Se": [[13.42, 1.11, 6.79], [6.48, 7.35, 5.67], [8.63, 4.27, 5.42], [0.1, 13.96, 13.63], [7.5, 10.15, 3.78], [3.88, 4.3, 14.4], [13.38, 7.83, 3.5], [8.55, 6.69, 2.17], [2.16, 2.9, 6.97], [4.93, 0.65, 8.29], [8.12, 14.11, 10.38], [11.96, 5.49, 0.38], [8.41, 0.8, 6.62], [13.57, 12.68, 4.7], [14.4, 3.38, 9.95], [3.43, 3.54, 10.41], [10.85, 10.1, 1.79], [5.38, 3.66, 6.78], [9.78, 13.11, 4.23], [10.81, 12.95, 7.74], [2.01, 13.12, 7.29], [3.9, 10.04, 5.92], [7.04, 9.44, 14.67], [11.17, 4.02, 7.75], [7.94, 8.73, 8.88], [13.33, 1.03, 13.52], [12.1, 13.48, 1.51], [1.89, 7.44, 12.09], [5.43, 4.4, 3.0], [9.71, 7.04, 4.19], [13.97, 13.6, 10.06], [7.89, 3.25, 9.43], [1.66, 11.08, 13.94], [4.78, 7.79, 2.67], [10.55, 4.4, 11.64], [14.52, 10.59, 0.52], [5.9, 1.75, 12.25], [14.74, 1.08, 2.52], [13.8, 10.32, 7.76], [11.3, 11.83, 13.13], [13.59, 9.95, 11.53], [2.14, 10.78, 10.17], [11.18, 0.95, 10.29], [0.57, 5.12, 2.4], [14.07, 5.55, 6.5], [11.04, 9.79, 5.89], [1.83, 6.58, 8.96], [13.0, 6.82, 9.98], [2.56, 14.5, 11.09], [2.8, 6.21, 5.18]], "Te": [[9.88, 8.32, 12.14], [12.07, 3.72, 4.0], [5.16, 11.12, 0.59], [9.4, 6.75, 8.16], [0.97, 6.52, 14.39], [2.8, 13.32, 1.81], [5.28, 11.38, 9.16], [7.17, 11.98, 7.31], [7.49, 3.36, 14.7], [6.33, 6.02, 11.66], [6.36, 2.06, 3.03], [9.46, 1.6, 13.74], [4.64, 0.82, 4.85], [4.86, 13.14, 3.62], [10.73, 2.47, 1.6], [4.3, 7.12, 8.91], [3.37, 9.0, 0.87], [2.31, 2.32, 14.3], [3.95, 0.1, 14.53], [1.77, 10.29, 4.58], [7.9, 5.99, 13.97], [8.05, 13.16, 0.94], [6.34, 12.65, 11.47], [9.63, 10.16, 10.12], [13.16, 7.59, 14.33]]}}, "density": {"method": "The volume that VASP's r²SCAN+rVV10 gave after the learned potential's quench.", "known_error": "It was about 4% under the measured density in 32 chalcogenide glasses and films.", "g_per_cm3": 4.64}, "thermal_conductivity": {"method": "Calculated by the harmonic theory of Allen and Feldman, in r²SCAN+rVV10 without spin, by our plane-wave PAW DFT code. That relaxed the cell's atoms again at its volume, to 0.003 eV/Å, and found its force constants by perturbation theory, at 300 eV and Γ. They were interpolated to 4×4×4 wavevectors, with the long-ranged forces of the Born charges. A mode's diffusivity sums its couplings to the others by the heat flux, and we gave that sum's delta function a Gaussian's standard deviation of 0.35 meV, which is four spacings of the lower half of the modes. The modes have Bose–Einstein statistics, and the structure is frozen at every temperature. Anharmonicity, the long free paths of sound waves, any electrons' heat and a film's interfaces are left out.", "known_error": "It usually reads low, and it failed its check on changes. For about 35 chalcogenide glasses and films at room temperature, it gave a median of about 0.75 of the measured value, and 0.6 to 1.15 for eight in ten. Most bulk selenides read about 0.7, as did Ge₂Sb₂Te₅, the best-measured film, while one laboratory's films and two Te-rich glasses mostly read high. It followed the changes among bulk Ge–Ga–Se glasses, but among like tellurides it did worse than assuming none. Other temperatures are unchecked, and many such glasses soften or crystallise below 600 K.", "at_300_k_w_per_m_k": 0.12, "along_x_y_and_z_at_300_k_w_per_m_k": [0.12, 0.14, 0.1], "by_temperature_w_per_m_k": {"100 K": 0.11, "150 K": 0.116, "200 K": 0.118, "250 K": 0.119, "300 K": 0.12, "400 K": 0.121, "500 K": 0.121, "600 K": 0.121}}, "dielectric_response": {"method": "Perturbation theory in r²SCAN+rVV10 by our DFT code, on one shifted k-point, with the ions' part from the harmonic modes at Γ. One soft mode can dominate that part in a cell.", "known_error": "These weren't checked against measurements, and defect levels in a quenched cell's gap can inflate them. In 99 chalcogenide cells the electronic constant was a median 6% above that of a method in VASP, and the static one 9%. In this cell, the program warned that the k-points may be too few for this response.", "electronic_dielectric_constant": 8.88, "static_dielectric_constant": 12.9, "mean_born_charges_e": {"Ge": 2.37, "Se": -1.19, "Te": 0.02}}, "run_times": ["r²SCAN+rVV10 relaxation, perturbation theory with a field and Allen–Feldman sums in our DFT code (100 atoms): 1,127 s on 16 vCPUs (AMD EPYC)."]}